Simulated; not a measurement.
{"formula": "Rb2Mo2O7", "space_group": "P-1", "property": "spin–orbit splittings at the band edges", "method": {"name": "r²SCAN with spin–orbit coupling", "program": "dft", "known_error": "In our tests on 11 semiconductors with no atom heavier than tellurium, r²SCAN's split-off energies were typically 5% under the measured ones (in Carrier and Wei, arXiv:cond-mat/0403409), while its gaps are usually too narrow, and its spin splittings have had only one test against measurement (Sakano et al., arXiv:1205.3005)."}, "notes": ["The bands, and so the gap, were made self-consistent with spin–orbit coupling, with no atom moved.", "The crystal has an inversion, which with time reversal keeps every level twofold, so no band's spins are split.", "Coordinates of k are in the reciprocal axes of the conventional cell.", "The remaining notes are on the crystal's structure and ground state.", "In a wide-gap oxide of Ti, V, Nb, Ta, Mo or W, the gap in r²SCAN is typically 0 to 15% below the measured edge of absorption, by our tests."], "structure": {"cell": {"a": 7.329, "b": 7.367, "c": 7.75, "alpha": 81.34, "beta": 68.96, "gamma": 86.76}, "sites": [["Rb", "2i", 0.1769, 0.3241, 0.3522], ["Rb", "2i", 0.2607, 0.8793, 0.0579], ["Mo", "2i", 0.2668, 0.4103, 0.7927], ["Mo", "2i", 0.336, 0.8483, 0.5458], ["O", "2i", 0.0173, 0.4025, 0.8343], ["O", "2i", 0.1347, 0.9542, 0.6914], ["O", "2i", 0.2315, 0.7099, 0.443], ["O", "2i", 0.3263, 0.2794, 0.9725], ["O", "2i", 0.3495, 0.6487, 0.7579], ["O", "2i", 0.3871, 0.3116, 0.5881], ["O", "2i", 0.4517, 0.0311, 0.3576]], "relaxed_in": "r²SCAN", "starting_structure": "a guess, made by putting other elements into another crystal's structure, and relaxing or resizing it with learned potentials"}, "values": {"r²SCAN_gap_without_the_coupling_eV": 3.87, "r²SCAN_gap_with_the_coupling_eV": 3.86, "valence_top_at": "zone-boundary point k = (0.5, 0.5, 0.5)", "conduction_bottom_at": "near k = (0.5, 0.38, 0.37)", "valence_spin_splitting_meV": 0, "valence_spin_splitting_coefficient_α_eV_Å": 0, "conduction_spin_splitting_meV": 0, "conduction_spin_splitting_coefficient_α_eV_Å": 0}, "ground_state": {"method": "r²SCAN", "program": "dft", "energy_above_hull_meV_per_atom": 0, "magnetic_order": "none"}, "notes_on_the_results": {"notes": ["Without the coupling, neither edge is a threefold level that lies clear of the other bands, so no split-off energy is given."]}, "run_times": {"this_property": ["r²SCAN+SOC single point with band energies (22 atoms, 36 k-points, with a search for the band edges over many further k-points): 31 s on 16 vCPUs (Intel Xeon)."]}}